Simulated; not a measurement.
{"formula": "CsHgHF6", "space_group": "Cm", "property": "orbital make-up of the electronic states", "method": {"name": "r²SCAN, with Löwdin's projections of the states", "program": "our DFT code", "known_error": "In our tests on 61 crystals, our DFT code and VASP agreed within 0.05 eV on a centre and 1 point on a share nine times in ten, but another choice of orbitals often changes a share by 10 to 60% of itself, and typically moves a centre by 0.1 eV, or by 0.3 for an early metal's d and 0.7 for a metal's p."}, "notes": ["Our DFT code projects the states on free atoms' orbitals, made orthogonal by Löwdin's method, and our own script averages over energy, so counts and shares are approximate.", "A shell's centre is the mean energy of the middle 80% of its filled states, over all its element's atoms, and its marks are the means around their 10% and 90% points. Its count includes its share of the bonds, so a formally empty shell has one too.", "What a shell has below the lowest energy that is counted, as in the 2s bands of N, O and F, is left out, so its count can be short.", "Energies are from the valence-band top, and states are counted down to −12 eV, or −17 for Cs 5p and Hg 5d. A shell may have gaps between its marks, so its centre is a mean and needn't be a level. Weight in a distant band can pull a mark far out, and the centre too.", "The shares of the highest filled and the lowest empty state are means over any states that are degenerate with them. Those within 0.3 eV can differ, since a flatter band nearby can outweigh that state.", "The rest of the states lies in shells that aren't named, such as most elements' outer s, or in no orbital, as between the atoms. Most metals' empty p shells aren't projected on, so their neighbours' counts and shares take in part of that weight.", "The empty d shell of Cs isn't projected on, so the other atoms' shares take in part of that weight.", "These states are calculated without spin–orbit coupling, which would split Cs 5p and Hg 5d."], "values": {"filled_shells": {"Cs 5p": {"electrons_per_atom": 6.0, "centre_eV": -4.62, "lower_mark_eV": -5.0, "upper_mark_eV": -3.4}, "Hg 5d": {"electrons_per_atom": 9.1, "centre_eV": -6.56, "lower_mark_eV": -7.9, "upper_mark_eV": -2.8}, "H 1s": {"electrons_per_atom": 0.3, "centre_eV": -5.23, "lower_mark_eV": -5.5, "upper_mark_eV": -4.4}, "F 2p": {"electrons_per_atom": 5.6, "centre_eV": -2.37, "lower_mark_eV": -5.5, "upper_mark_eV": -0.9}}, "shares_within_0.3_eV_of_the_valence_band_top_percent": {"F 2p": 84, "Hg 5d": 15, "the rest": 1}, "shares_within_0.3_eV_of_the_conduction_band_bottom_percent": {"F 2p": 66, "Hg 5d": 32, "the rest": 2}, "shares_of_the_highest_filled_state_percent": {"F 2p": 83, "Hg 5d": 16, "the rest": 1}, "shares_of_the_lowest_empty_state_percent": {"F 2p": 65, "Hg 5d": 33, "the rest": 2}}, "structure": {"cell": {"a": 9.343, "b": 4.911, "c": 6.474, "beta": 96.86}, "sites": [["Cs", "2a", 0, 0, 0], ["Hg", "2a", 0.3337, 0, 0.5358], ["H", "2a", 0.7414, 0, 0.3005], ["F", "2a", 0.1305, 0, 0.4432], ["F", "2a", 0.2932, 0, 0.8219], ["F", "2a", 0.3767, 0, 0.2515], ["F", "2a", 0.5348, 0, 0.6424], ["F", "2a", 0.6901, 0, 0.155], ["F", "2a", 0.8224, 0, 0.4898]], "relaxed_in": "r²SCAN", "starting_structure": "a calculated one from the Alexandria database"}, "ground_state": {"method": "r²SCAN", "program": "our DFT code", "energy_above_hull_meV_per_atom": 0, "magnetic_order": "none"}, "notes_on_the_results": {"notes": ["The highest energy at which Cs 5p holds most of the states is −4.44 eV, with no empty range between that and the next filled states.", "The remaining notes are on the crystal's structure and ground state.", "At its size, the gap in r²SCAN is typically 20 to 40% too narrow, by our tests, and can be under half the real one."]}, "run_times": {"this_property": ["Our DFT code, r²SCAN single point with density of states (9 atoms, 245 k-points, 1,521-point k-mesh for the density of states): 32 s on 16 vCPUs (Intel Xeon)."]}}